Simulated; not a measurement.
{"subject": "Segregation of Ag in place of Si to the (110) twin boundary of NiSi (MnP type)", "series": ["Guests in place of Si at the (110) twin boundary of NiSi (MnP type), in which the guest changes", "Ag in place of Si at the grain boundaries of NiSi (MnP type), in which the boundary changes"], "method": "Plane-wave PAW r²SCAN, at a cutoff of 480 eV, with no spin–orbit coupling, zero-point energy or entropy. The periodic cell has 144 sites and one guest for every 0.68 nm² of the boundary, 8.3 Å from its images. Its size is fixed, and its second boundary, whose atoms are held, is 12.5 Å away. The learned potential PET-MAD proposed forms at the boundary from 42 starts. r²SCAN relaxed 5 of those forms, mostly the likeliest to be lowest. The perfect crystal, in a cell of 96 sites, was searched likewise. Throughout, the perfect crystal included, the guest replaces one Si atom. It may prefer another sort of site, which isn't compared here. A guest beside a vacancy wasn't tried, and a large one may lie lower there. Relaxations ran to 0.015 eV/Å, looser than the program's default, on 6 k-points with a Gaussian smearing of 0.25 eV. Each energy is a single point on 36 k-points, at a smearing of 0.15 eV, with a search for lower electronic states, extrapolated to no smearing. In those the program solves a few k-points and interpolates to the rest, which isn't its default, and the search's trials take a coarser mesh. The other cells' meshes are about as dense. The other methods are such single points on r²SCAN's lowest structures, scaled to their own volume of NiSi: PBEsol (360 eV, lengths × 0.9978) and RPBE (360 eV, lengths × 1.0162). Neighbours are an element's atoms up to 1.25 times as far as its nearest. A segregation energy is a form's energy less that of the guest's lowest form in the perfect crystal, so a negative one means that the boundary binds it. Whether the guest would dissolve or precipitate isn't tested.", "known_errors": "In our tests on 6 cases in conducting compounds, twice the area moved the lowest segregation energy by 0.03 eV on average (3% of the mean size, and at most 0.05 eV), and the change in the work of separation by 0.02 eV on average (2% of the mean size, and at most 0.03 eV). Harder searches on other potentials found a form over 0.05 eV lower, in the bulk or at the boundary, in 1 of 20 random cases, and on the faces in 1 of 20. The wider cells were of NiAl, RuAl and TiN, the searches were in those, ZrN and TaN, and neither had a silicide or an antisite.", "lab_check": "Too few measurements could be compared to pass or fail our segregation energies in conducting compounds. Against the only one, a loosely measured free energy in NiAl, r²SCAN bound the guest too strongly, by 438% of the measured size.", "clean_boundary": {"method": "r²SCAN", "crystal": "MnP type", "disorientation_deg": 66.63, "energy_J_m2": 0.647, "excess_volume_A": -0.05, "work_of_separation_J_m2": 3.24, "roomiest_hole_radius_A": 1.94, "roomiest_hole_radius_in_the_bulk_A": 1.93, "repeat_in_coincidence_cells": 1, "found_by": "A search of 999 trials on interatomic potentials, ranked by the learned PET-MAD, varied the grains' slide, the boundary's number of atoms and its repeat, at the crystal's composition. r²SCAN relaxed the lowest candidates, and this is the lowest of those that ended soundly, or the simplest that ties with it."}, "in_the_perfect_crystal": [{"form": "in place of Si", "r²SCAN": {"site_without_the_guest": {"neighbours": "6 Ni at a mean 2.34 Å and 4 Si at a mean 2.91 Å", "Voronoi_volume_A3": 12.3}, "guest_to_neighbours_A": {"Ni": [2.49, 2.5, 2.5, 2.52, 2.52, 2.59], "Si": [2.66, 2.66, 2.96, 3.08, 3.19, 3.19]}, "guest_Voronoi_volume_A3": 14.1, "largest_move_of_the_host_A": 0.25, "guest_Bader_charge_e": -0.08}}], "at_the_boundary": [{"form": "in place of Si, 0.4 Å from the plane (the tightest site)", "such_places_per_nm2": 5.88, "r²SCAN": {"site_without_the_guest": {"neighbours": "7 Ni at a mean 2.44 Å and 3 Si at a mean 2.59 Å", "Voronoi_volume_A3": 11.8}, "guest_to_neighbours_A": {"Si": [2.48, 2.59, 2.67], "Ni": [2.51, 2.52, 2.54, 2.55, 2.59, 2.73, 2.75]}, "guest_Voronoi_volume_A3": 13.4, "largest_move_of_the_host_A": 0.22, "guest_Bader_charge_e": -0.14, "segregation_energy_eV": -0.52}}, {"form": "in place of Si, 2.2 Å from the plane (the roomiest site)", "such_places_per_nm2": 5.88, "r²SCAN": {"site_without_the_guest": {"neighbours": "6 Ni at a mean 2.36 Å and 4 Si at a mean 2.88 Å", "Voronoi_volume_A3": 12.5}, "guest_to_neighbours_A": {"Ni": [2.48, 2.5, 2.5, 2.56, 2.56, 2.62], "Si": [2.67, 2.73, 2.95, 2.99, 3.04, 3.17]}, "guest_Voronoi_volume_A3": 14.2, "largest_move_of_the_host_A": 0.26, "guest_Bader_charge_e": -0.09, "segregation_energy_eV": -0.11}}, {"form": "in place of Si, 1.9 Å from the plane", "such_places_per_nm2": 5.88, "r²SCAN": {"site_without_the_guest": {"neighbours": "6 Ni at a mean 2.33 Å and 3 Si at a mean 2.80 Å", "Voronoi_volume_A3": 12.0}, "guest_to_neighbours_A": {"Ni": [2.47, 2.49, 2.49, 2.51, 2.53, 2.57], "Si": [2.63, 2.64, 2.98, 3.11, 3.12, 3.15, 3.23, 3.28]}, "guest_Voronoi_volume_A3": 13.7, "largest_move_of_the_host_A": 0.29, "guest_Bader_charge_e": -0.11, "segregation_energy_eV": -0.09}}, {"form": "in place of Si, 3.3 Å from the plane", "such_places_per_nm2": 5.88, "r²SCAN": {"site_without_the_guest": {"neighbours": "6 Ni at a mean 2.34 Å and 4 Si at a mean 2.88 Å", "Voronoi_volume_A3": 12.2}, "guest_to_neighbours_A": {"Ni": [2.48, 2.49, 2.51, 2.52, 2.53, 2.6], "Si": [2.53, 2.75, 2.91, 3.03, 3.14]}, "guest_Voronoi_volume_A3": 13.9, "largest_move_of_the_host_A": 0.3, "guest_Bader_charge_e": -0.09, "segregation_energy_eV": 0.02}}, {"form": "in place of Si, 1.0 Å from the plane", "such_places_per_nm2": 5.88, "r²SCAN": {"site_without_the_guest": {"neighbours": "5 Ni at a mean 2.30 Å and 3 Si at a mean 2.55 Å", "Voronoi_volume_A3": 12.1}, "guest_to_neighbours_A": {"Ni": [2.41, 2.44, 2.49, 2.5, 2.53], "Si": [2.43, 2.61, 2.62]}, "guest_Voronoi_volume_A3": 13.4, "largest_move_of_the_host_A": 0.25, "guest_Bader_charge_e": -0.2, "segregation_energy_eV": 0.15}}], "lowest_form": {"segregation_energy_eV": {"r²SCAN": -0.52, "PBEsol": -0.52, "RPBE": -0.49}, "agreement": "The methods agree on the sign. In r²SCAN, PBEsol and RPBE the boundary binds the guest. They span 0.03 eV, or 6% of the largest."}, "cohesion": {"method": "The cell is parted at a cut whose work is within 3% of the least that was found for the clean boundary, by 13 Å of vacuum, with a dipole correction, and relaxed. The change in the work of separation is the guest's energy on the faces less that in its lowest form at the boundary (Rice and Wang's measure), so a positive one strengthens it and a negative one embrittles it. This is ideal brittle parting, with no plasticity, and it matters only as far as the guest gathers there. r²SCAN relaxed 5 of the potential's forms on the faces.", "lab_check": "Too few measurements could be compared to pass or fail our changes to cohesion in conducting compounds. r²SCAN had the right sign for 0 of 2 guests that mechanical tests find to strengthen NiAl's boundaries, or for 2 of 2 with the guest left where the cut finds it. No other compound was checked.", "doubts": ["Some of these results are doubtful; see the notes after them."], "with_the_guest_in_its_lowest_form_on_or_just_under_either_face": {"form": "in the outermost plane of a face that ends in Ni and Si, with one Si site left empty 1.6 Å away", "r²SCAN": {"site_without_the_guest": {"neighbours": "5 Ni at a mean 2.28 Å and 3 Si at a mean 2.56 Å"}, "guest_off_that_site_A": 1.6, "guest_to_neighbours_A": {"Si": [2.55, 2.7, 2.71, 2.85], "Ni": [2.64, 2.69, 2.73, 2.78]}, "largest_move_of_the_host_A": 1.77, "guest_Bader_charge_e": 0.04, "change_in_work_function_eV": -0.16, "segregation_energy_eV": -1.37}, "change_in_work_of_separation_eV_per_guest": {"r²SCAN": -0.85, "PBEsol": -0.93, "RPBE": -0.87}, "at_this_coverage": {"r²SCAN": {"J_m2": -0.2, "percent_of_the_clean_work": -6.2}}, "agreement": "The methods agree on the sign. In r²SCAN, PBEsol and RPBE it lowers the work of separation of the boundary. They span 0.08 eV, or 9% of the largest."}, "with_the_guest_left_where_that_cut_finds_it": {"form": "0.6 Å beyond the outermost plane of a face that ends in Ni and Si, with one Si site left empty on the other face", "r²SCAN": {"site_without_the_guest": {"neighbours": "4 Ni at a mean 2.40 Å and 2 Si at a mean 2.50 Å"}, "guest_to_neighbours_A": {"Si": [2.53, 2.72, 3.08], "Ni": [2.55, 2.63, 2.81]}, "largest_move_of_the_host_A": 0.28, "guest_Bader_charge_e": 0.03, "change_in_work_function_eV": -0.12, "segregation_energy_eV": -0.91}, "change_in_work_of_separation_eV_per_guest": {"r²SCAN": -0.39, "PBEsol": -0.43, "RPBE": -0.57}, "at_this_coverage": {"r²SCAN": {"J_m2": -0.09, "percent_of_the_clean_work": -2.8}}, "agreement": "The methods agree on the sign. In r²SCAN, PBEsol and RPBE it lowers the work of this parting, which isn't the easiest. They span 0.18 eV, or 32% of the largest."}, "notes_on_the_results": {"doubts": ["A form that counts on the faces moves three or more of the host's atoms by over 0.6 Å in this narrow cell, so its energy may depend on the coverage. ", "So its faces are metastable, and the value of a guest that disturbs them is unsure by up to about 0.3 eV."]}}, "structure": {"about": "The lowest form at the boundary, relaxed in r²SCAN, in Å, from the guest outwards. The boundary is normal to z.", "cell": [[5.569, 6.108, 0.0], [-5.569, 6.108, 0.0], [0.0, 0.0, 25.082]], "atoms": "Ag 0.00 0.00 0.00; Si -1.93 -0.68 1.40; Ni 1.72 -1.62 -0.84; Ni -1.38 1.88 -0.97; Ni -0.64 -2.40 0.50; Ni 2.33 0.94 0.46; Ni -0.61 -0.38 -2.49; Si 0.84 2.40 -0.52; Si 0.96 0.91 2.32; Ni -1.26 1.59 1.83; Ni 1.55 -1.37 1.81; Si -1.76 -2.09 -1.48; Si 2.76 0.25 -1.78; Si -2.76 0.28 -1.82; Ni -0.56 -0.52 3.26; Si 0.02 1.83 -2.82; Ni -3.35 0.82 0.44; Si 0.97 -1.80 -3.18; Si 0.88 -3.71 -0.53; Si 0.02 -2.81 2.70; Si 3.66 -0.62 1.39; Ni -0.56 3.91 0.44; Ni 1.55 0.41 -3.77; Ni 2.24 2.57 -2.40; Si -2.71 3.06 0.85; Si -2.75 -3.03 0.86; Si 0.00 3.31 2.69; Ni -3.97 -1.51 -0.87; Si -1.82 1.21 4.09; Ni -4.08 -1.34 1.79; Si -1.79 4.01 -1.53; Ni 2.23 2.62 3.18; Ni -1.25 -4.43 -0.94; Si -1.88 -0.32 -4.30; Ni -1.24 -2.58 -3.74; Si -2.78 -1.25 3.71; Si 2.81 -1.25 3.71; Ni 2.20 -3.55 -2.46; Ni 1.55 0.46 4.59; Ni -1.19 -4.56 1.78; Si 0.02 -4.28 -2.86; Ni 2.24 -3.49 3.20; Si -4.60 0.91 2.36; Ni -1.23 3.54 -3.75; Ni -0.55 1.37 -5.10; Si 0.98 4.29 -3.21; Ni -1.24 -2.66 4.64; Si -5.49 -0.01 -0.01; Ni -4.04 0.41 -3.79; Ni 5.04 -0.40 -2.35; Si 0.03 -0.95 5.51; Si 3.72 -0.31 -4.23; Si 3.75 1.22 4.08; Si -2.75 2.12 -4.67; Si 2.81 2.12 -4.64; Si 0.95 2.72 5.10; Ni 2.23 -1.75 -5.16; Ni -1.24 3.45 4.65; Ni 5.01 -0.50 3.30; Si 0.96 -0.03 -6.04; Ni -4.02 0.47 4.61; Si 0.03 -2.46 -5.65; Ni -0.55 1.30 6.03; Si 0.94 -3.39 5.10; Ni -3.36 -1.75 -5.18; Ni 2.23 -1.69 5.97; Ni -1.23 -0.75 -6.55; Si 0.03 3.64 -5.65; Ni -0.56 -4.72 -5.11; Ni -3.34 -1.69 5.97; Si -2.75 0.59 6.51; Si 2.81 0.58 6.51; Ni 1.55 2.24 -6.57; Si -1.82 1.51 -7.02; Si 0.03 5.16 5.52; Ni -1.24 -0.82 7.44; Si -4.62 -0.02 -6.04; Ni -0.56 -4.81 6.03; Si -1.82 3.02 6.90; Si -1.82 -3.09 6.90; Ni 1.54 -3.86 -6.58; Ni 4.33 -0.75 -6.53; Ni 1.55 2.30 7.39; Si 0.96 -1.55 7.88; Si 3.74 1.51 -7.02; Si -2.74 -2.17 -7.47; Ni 2.23 0.09 -7.95; Si 2.83 -2.17 -7.46; Si 0.05 0.88 8.33; Ni -0.55 -2.89 -7.91; Ni 1.55 -3.81 7.40; Si 0.04 -0.67 -8.48; Ni -0.56 3.22 -7.92; Ni -3.34 0.09 -7.95; Ni 4.33 -0.82 7.44; Ni 2.23 0.16 8.77; Si 0.98 1.81 -8.84; Si 0.96 4.56 7.88; Ni -0.55 -2.97 8.81; Ni -0.55 3.14 8.81; Ni -1.23 1.07 -9.24; Ni -3.34 0.16 8.78; Ni 1.54 -2.07 -9.38; Si 0.04 -5.23 8.33; Si 0.98 -4.30 -8.84; Si -1.80 -1.25 9.70; Si -2.75 2.39 9.34; Si 2.82 2.39 9.34; Si 0.03 5.44 -8.47; Ni 4.34 1.07 -9.25; Ni 1.54 4.04 -9.38; Ni -1.24 0.98 10.24; Si -1.79 -2.75 -9.87; Ni 1.56 -1.99 10.11; Si 3.76 -1.25 9.70; Si -2.73 -0.36 -10.18; Si 2.84 -0.36 -10.18; Si -1.79 3.36 -9.87; Si 0.99 0.30 10.73; Ni -0.57 -1.00 -10.81; Ni 1.56 4.12 10.11; Ni 4.32 0.98 10.24; Ni 2.27 1.90 -10.78; Si 0.12 1.18 -11.14; Si 0.05 2.69 11.04; Ni -3.30 1.89 -10.78; Si 0.05 -3.42 11.04; Si -4.58 0.30 10.73; Ni -0.51 -1.16 11.64; Ni -0.57 5.11 -10.81; Si 0.92 -2.52 -11.70; Ni 2.21 2.05 11.67; Si 0.12 -4.93 -11.14; Ni 1.58 -0.30 -12.10; Si 0.92 3.59 -11.70; Ni -3.36 2.05 11.67; Si -2.66 -1.88 12.00; Ni -1.21 2.75 -12.12; Si 2.91 -1.88 12.00; Ni -1.21 -3.36 -12.12; Ni -0.51 4.95 11.64; Si -1.86 0.53 -12.52; Ni -3.99 -0.30 -12.10; Si 3.71 0.53 -12.52"}, "run_times": ["relaxations with the learned potential PET-MAD, which propose the guest's sites, 3 runs (96 to 144 atoms): 84 to 407 s each on 16 vCPUs (AMD EPYC).", "r²SCAN relaxation, 19 runs (96 to 144 atoms): 98 to 733 s each on 8 vCPUs (AMD EPYC, Intel Xeon).", "r²SCAN single point, with a search for lower electronic states, in the DFT code, 2 runs (96 atoms): 336 to 561 s each on 8 vCPUs (AMD EPYC).", "PBEsol stresses of the perfect crystal, for its lattice, in the DFT code (8 atoms): 54 s on 16 vCPUs (AMD EPYC).", "PBEsol single point, with a search for lower electronic states, in the DFT code, 2 runs (96 atoms): 165 to 246 s each on 8 vCPUs (AMD EPYC).", "RPBE stresses of the perfect crystal, for its lattice, in the DFT code (8 atoms): 49 s on 16 vCPUs (AMD EPYC).", "RPBE single point, with a search for lower electronic states, in the DFT code, 2 runs (96 atoms): 156 to 251 s each on 8 vCPUs (AMD EPYC).", "r²SCAN single point, with a search for lower electronic states, in the DFT code, 4 runs (144 atoms): 41 to 69 s each on one H200.", "r²SCAN single point, with a search for lower electronic states, in the DFT code, 5 runs (144 atoms): 639 to 725 s each on 16 vCPUs (AMD EPYC).", "PBEsol single point, with a search for lower electronic states, in the DFT code, 4 runs (144 atoms): 25 to 28 s each on one H200.", "PBEsol single point, with a search for lower electronic states, in the DFT code (144 atoms): 23 s on one H100.", "RPBE single point, with a search for lower electronic states, in the DFT code, 4 runs (144 atoms): 19 to 29 s each on one H200.", "RPBE single point, with a search for lower electronic states, in the DFT code (144 atoms): 23 s on one H100."]}